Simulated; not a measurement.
{"formula": "Zr3Bi", "space_group": "P4/mmm", "property": "Bader charges", "method": {"name": "r²SCAN, with Bader's analysis of the density", "program": "our DFT code", "known_error": "In our tests on over 100 crystals, our DFT code's and VASP's mean charges of an element differed by 0.01 e in the median, and by about 0.3 e at most, in perchlorates, where our DFT code's match a calculation with all the electrons."}, "notes": ["Sites are numbered by element in the order of the structure's list, and are given only where an element's atoms differ by 0.05 e or more.", "A Bader charge is not an oxidation state: in a salt it's usually smaller, and in an alloy it also counts how the atoms share the space.", "Our own script averages the atoms' charges, and gives any maximum of the density on a bond between two like atoms of a non-metal or metalloid to those atoms.", "Electrons between the atoms, as in an electride, count as an atom's unless the density has a maximum there.", "The values leave out spin–orbit coupling."], "caution": "The crystal's structure or ground state is in some doubt; see the notes after the results.", "values": {"mean_charges_e": {"Zr": 0.51, "Bi": -1.52}, "charges_of_unlike_sites_e": {"Zr1": 0.46, "Zr2": 0.53}, "mean_basin_volumes_Å3": {"Zr": 20.2, "Bi": 31.6}}, "structure": {"cell": {"a": 4.632, "c": 4.29}, "sites": [["Zr", "1a", 0, 0, 0], ["Zr", "2e", 0, 0.5, 0.5], ["Bi", "1c", 0.5, 0.5, 0]], "relaxed_in": "r²SCAN", "starting_structure": "a calculated one from the Alexandria database"}, "ground_state": {"method": "r²SCAN", "program": "our DFT code", "energy_above_hull_meV_per_atom": 76, "magnetic_order": "antiferromagnetic", "kind_of_order_is_decided_in_this_method": false}, "notes_on_the_results": {"notes": ["The remaining notes are on the crystal's structure and ground state.", "The crystal lies 76 meV per atom above another structure of this formula, one from the Materials Project in space group I-4.", "The magnetic order is undecided, since the lowest states are too close to rank with confidence. DFT often gives a metal weak moments that the real one lacks, so this one's may not be real."]}, "run_times": {"this_property": ["Our DFT code, r²SCAN single point with Bader charges (8 atoms, 1,078 k-points, spin-polarised): 38 s on 16 vCPUs (Intel Xeon)."]}}